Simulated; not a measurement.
{"formula": "La3Pd2Zn4", "space_group": "C2/m", "property": "plasma frequency and Fermi velocity", "method": {"name": "r²SCAN", "program": "The DFT code and BoltzTraP2 26.3.1", "known_error": "In our tests on 28 metals, its plasma frequencies missed the measured ones by 13% in the median and were mostly too high, most of all in the magnets Fe and FeSn, at 1.7 and 2.6 times the measured."}, "notes": ["BoltzTraP2 interpolated the bands from 2023 irreducible k-points. The sums over the Fermi surface are at 300 K, without spin–orbit coupling. The plasma frequency is Drude's, unscreened. All electrons are taken to have one mean free path λ, which isn't calculated. Correlations that make electrons heavier are left out."], "values": {"plasma_frequency_eV": 3.75, "rms_fermi_velocity_1e5_m_per_s": 4.29, "resistivity_times_mean_free_path_1e-16_ohm_m2": 16.8, "lowest_plasma_frequency_eV": 3.25, "highest_plasma_frequency_eV": 4.0, "resistivity_times_mean_free_path_along_best_axis_1e-16_ohm_m2": 15.3, "resistivity_times_mean_free_path_along_worst_axis_1e-16_ohm_m2": 19.9}, "structure": {"cell": {"a": 11.147, "b": 4.459, "c": 8.696, "beta": 109.99}, "sites": [["La", "2a", 0, 0, 0], ["La", "4i", 0.3241, 0, 0.3414], ["Pd", "4i", 0.3939, 0, 0.7278], ["Zn", "4i", 0.0425, 0, 0.3797], ["Zn", "4i", 0.2756, 0, 0.9447]], "relaxed_in": "r²SCAN", "starting_structure": "a calculated one from the Alexandria database"}, "ground_state": {"method": "r²SCAN", "program": "dft", "energy_above_hull_meV_per_atom": 24, "magnetic_order": "none"}, "notes_on_the_results": {"notes": ["The plasma frequency is 4.00 eV along b, 3.96 at 19° from c and 3.25 at 19° from the normal to the bc plane, with a root mean square of 3.75. On their own k-mesh, these sums have 0.66 states per eV and atom at the Fermi level.", "The resistivity times λ is 15.3 × 10⁻¹⁶ Ω m² along b, 15.8 at 19° from [10−1] and 19.9 at 4° from [101], with a harmonic mean of 16.8."]}, "run_times": {"this_property": ["r²SCAN single point with band energies, 8 runs (9 atoms, 240 k-points): from 11 s (bands at 128 k-points) to 32 s (bands at 1,011 k-points) on 16 vCPUs (AMD EPYC), summing to 3.0 min.", "BoltzTraP2, band interpolation and Boltzmann transport, 4 runs (9 atoms, 7 bands): from 3 s (128 irreducible k-points) to 22 s (2,023 irreducible k-points) on 4 vCPUs (AMD EPYC), summing to 36 s.", "Together these used 50 vCPU-minutes."]}}